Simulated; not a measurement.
{"formula": "SrGeOsO6", "space_group": "C2", "property": "refractive index and optical absorption", "method": {"name": "r²SCAN by independent particles, moved to HSE06's gap, without excitons, local fields, phonons or spin–orbit coupling", "program": "dft", "known_error": "We have no test on magnets, and in our tests on 54 other crystals with direct gaps over 1.2 eV, it missed the refractive index measured below the gap by 3% on average."}, "notes": ["Spin–orbit coupling, which is left out, may change the gap and this spectrum.", "The onsets share the error of HSE06's gap. In our one test on a magnet of a 4d or 5d metal HSE06's gap was about 2 eV wider than the measured one, and in 44 magnetic insulators of 3d metals it missed by 0.7 eV on average.", "The remaining notes are on the crystal's structure and ground state.", "The magnetic orders were compared without spin–orbit coupling, which is strong on Os, and can change which is lowest.", "r²SCAN can choose the wrong magnetic order, or give one to a crystal that really has none."], "caution": "Some of these results are doubtful; see the notes after them.", "structure": {"cell": {"a": 11.777, "b": 8.906, "c": 5.056, "beta": 114.47}, "sites": [["Sr", "2a", 0, 0, 0], ["Sr", "2b", 0, 0.4993, 0.5], ["Ge", "4c", 0.2415, 0.3366, 0.2269], ["Os", "4c", 0.2499, 0.6661, 0.2647], ["O", "4c", 0.1494, 0.1928, 0.9563], ["O", "4c", 0.1504, 0.3144, 0.4518], ["O", "4c", 0.1496, 0.5019, 0.0264], ["O", "4c", 0.1496, 0.7015, 0.4598], ["O", "4c", 0.1519, 0.0027, 0.5451], ["O", "4c", 0.1543, 0.8115, 0.9667]], "relaxed_in": "r²SCAN", "starting_structure": "a calculated one, made by putting other elements into a structure from the Materials Project or the Crystallography Open Database and relaxing it with the learned potential PET-OMat"}, "values": {"refractive_index_at_long_wavelengths": 2.23, "electronic_permittivity": 4.97, "refractive_index_at_589_nm": 2.36, "refractive_index_at_589_nm_by_polarisation": {"nearly perpendicular to the bc plane": 2.13, "along b": 2.28, "at 6° from c": 2.62}, "birefringence_at_long_wavelengths": 0.302, "birefringence_at_589_nm": 0.492, "abbe_number": null, "onset_of_direct_absorption_at_1_per_μm_eV": 1.85, "onset_above_band_gap_eV": 0.01, "onset_of_direct_absorption_at_10_per_μm_eV": 1.88, "direct_absorption_at_589_nm_per_μm": 0.79, "efficiency_of_an_ideal_solar_cell_0.5_μm_thick_by_direct_absorption_percent": 24.8}, "ground_state": {"method": "r²SCAN", "program": "dft", "energy_above_hull_meV_per_atom": 14, "magnetic_order": "antiferromagnetic"}, "notes_on_the_results": {"notes": ["Every transition is moved up by 1.21 eV, which makes the least direct gap 1.85 eV, as in HSE06. That is also its band gap, to within 0.02 eV.", "The transition across r²SCAN's least direct gap is weak: its Kane energy 2|p|²/m is 0.04 eV, as a mean over polarisations. That is summed over the 2 transitions within about 0.03 eV of the lowest. No transition at that point up to 3.0 eV higher has a mean Kane energy of 1 eV. But absorption is strong just above that gap, so the transition across the least direct gap doesn't describe the edge.", "The polarisations' onsets lie close together: their spread, from where one reaches 1 per μm to where all do, is 0.05 eV.", "Up to 9 eV, the mean ε₂, smoothed by 0.1 eV, has peaks of 2.1 at 1.9 eV, 2.7 at 2.7 eV, 4.6 at 4.3 eV and 5.6 at 8.7 eV.", "Light of 589 nm lies above the direct gap, so the index there is the real part of a complex one, which we haven't tested and which can change fast with the wavelength. The mean index doesn't rise from 656 nm to 486, where it is 2.89 and 2.37, so it has no Abbe number.", "Sunlight (AM1.5G) offers 18.7 mA/cm² above the band gap of 1.83 eV, of which a film 500 nm thick on a mirror, with no reflection at its front, absorbs 17.6. With only the radiative loss of a perfect absorber with that gap, a film's efficiency would be 24.8%. That is as uncertain as the absorption near the edge.", "The shift exceeds the gap that it corrects, so the strength of the absorption near the edge is uncertain. Where that absorption is strong, the index is uncertain too, even at long wavelengths. In a magnet one shift for all transitions is crude, and those within an ion's own shell, which colour many such crystals, are missing. If p, d or f levels of Os form a band edge, spin–orbit coupling mixes them, which can brighten a weak or forbidden transition, though not one that parity forbids.", "The remaining notes are on the crystal's structure and ground state.", "The crystal's relaxation began in space group P312 with 9 atoms in the primitive cell, and didn't keep that symmetry.", "Against the structure on which the magnetic orders were first compared, the lowest one's relaxation strains the crystal by up to 1.3% and shifts atoms by up to 0.12 Å.", "Without a U, the gap in r²SCAN of a compound with moments on an open d shell can be several times too narrow."]}, "run_times": {"this_property": ["HSE06 single point with band energies (36 atoms, 16 k-points, bands at 5 k-points, spin-polarised): 2.0 min on 16 vCPUs (AMD EPYC).", "r²SCAN single point with independent-particle optics (36 atoms, 100 k-points, 297 bands, k·p interpolation between the k-points, spin-polarised): 2.6 min on 16 vCPUs (AMD EPYC).", "r²SCAN single point with independent-particle optics (36 atoms, 100 k-points, 1 k-point for the optics, 86 empty bands, spin-polarised): 1.9 min on 16 vCPUs (AMD EPYC).", "Together these used 1.7 vCPU-hours."]}}